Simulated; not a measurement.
{"formula": "Cu2HgGeSeS3", "space_group": "Cm", "property": "point defect", "of": {"defect": "La on Hg's site"}, "method": {"name": "r²SCAN supercell at one k-point, searched from several starting structures in PBEsol, corrected for its size, and set against HSE06's band edges", "program": "VASP 6.6.1, with our DFT code for the band edges and the permittivity, and pydefect 0.10.1 for the correction"}, "notes": ["Charges from +1 to −1 were calculated, in a supercell of 48 atoms whose images lie 10.3 Å apart. There, at one mean-value k-point, away from Γ, VASP relaxed nine defect structures with PBEsol, and then, with r²SCAN, the best at each charge that the defect held. A relaxation stops, often at its first step in the second functional, once it is predicted to gain under 4 meV more in the first or 8 meV in the second, and that gain is counted. One that runs out of steps may have up to 50 meV left. The size correction (after Kumagai and Oba) uses a static permittivity of 12.9 to 16.3 by axis, from our DFT code's perturbation theory with r²SCAN. That functional gives this crystal a direct gap of only 0.24 eV, so the permittivity is a rough one, from a coarse k-mesh that avoids the points of high symmetry.", "Where La has a partly filled d or f shell, its levels are less sure, since r²SCAN misplaces such a shell.", "The remaining notes are on the crystal's structure and ground state.", "r²SCAN puts Cu's and Ag's filled d levels too high, so such a compound's gap is typically 0.6 to 1.1 eV too narrow, and can close."], "caution": "Some of these results are doubtful; see the notes after them.", "structure": {"cell": {"a": 7.894, "b": 7.877, "c": 6.596, "beta": 126.21}, "sites": [["Cu", "4b", 0, 0.2351, 0], ["Hg", "2a", 0.4911, 0, 0.4839], ["Ge", "2a", 0.9815, 0, 0.4806], ["Se", "2a", 0.3548, 0, 0.7649], ["S", "2a", 0.8938, 0, 0.7505], ["S", "4b", 0.3546, 0.2751, 0.2156]], "relaxed_in": "r²SCAN", "starting_structure": "a calculated one from the Open Quantum Materials Database"}, "values": {"host_band_gap_eV": 0.94, "stable_charges": [1, 0], "transition_levels": [{"charges": "+1/0", "above_valence_band_eV": 0.94, "below_conduction_band_eV": 0.01, "kind": "shallow donor"}], "formation_energy_with_fermi_level_at_valence_band_top_eV": {"+1": 0.89, "0": 1.82}, "formation_energy_with_fermi_level_in_mid_gap_eV": 1.36, "growth_for_these_energies": {"favours_the_defect": "most", "chemical_potentials_from_elements_at_0_K_eV": {"La": -5.69, "Hg": -0.01}, "in_equilibrium_with": ["the phases into which the crystal would decompose, in its place", "elemental Ge", "solid GeS₂ from the Materials Project", "solid HgSe from the Materials Project", "solid Cu₅Ge₂S₇ (structure by analogy)", "solid Hg₂GeSe₄ from the Materials Project", "solid La₃CuGeS₇ from the Materials Project"]}}, "ground_state": {"method": "r²SCAN", "program": "our DFT code", "energy_above_hull_meV_per_atom": 24, "magnetic_order": "none"}, "notes_on_the_results": {"notes": ["Aligned by the mean electrostatic potential, HSE06's valence-band top lies 0.58 eV below r²SCAN's, and its conduction-band bottom 0.12 eV above r²SCAN's, whose gap is 0.24 eV with the supercell's settings. These values leave out spin–orbit coupling, which hardly changes the ground state's gap. Unless it is said below, a deep level stays put while those edges move, so its depth changes by that edge's shift.", "The level (+1/0) is shallow: no deeper state of its electron was found by a search that began in PBEsol, and a hydrogen-like model with a calculated band mass of 0.11 free-electron masses binds it by under 0.01 eV.", "At a charge of +1, it has 3 S at 2.73 to 2.83 Å, 2 Se at 3.03 to 3.39 Å and 2 Cu at 3.31 Å, where Hg had 3 S at 2.57 to 2.60 Å and 1 Se at 2.64 Å, and lies 0.8 Å off the site.", "These energies put the crystal 24 meV per atom above its competing phases of other formulas, which is within the functional's error, so it is taken as level with them, which narrows the chemical potentials' range or fixes them.", "With the Fermi level at the valence-band top, the formation energy is 3.67 eV at a charge of −1. By these runs that charge is never stable, and in a larger cell the defect may not keep it.", "With so narrow a gap in r²SCAN the bands are far from parabolic, so the band mass is rough, and so is a shallow level's depth. Only the nearest neighbours are listed, so longer bonds may be left out."], "on_the_method": {"known_error": "Twenty donors' levels were 0.15 eV from measured ones on average, but the seven deeper than 0.1 eV were 0.4 off and the worst 1.4; formation energies were 0.5 eV off for Schottky and Frenkel pairs, nearly all in halides, and a like calculation of neutral oxygen vacancies was 0.8 eV off."}}, "run_times": {"this_property": ["Our DFT code, r²SCAN single point (8 atoms, 60 k-points): 10 s on 4 vCPUs (AMD EPYC).", "Our DFT code, HSE06 single point with band energies, 2 runs (8 atoms, 100 k-points): 84 s (bands at 3 k-points) and 1.8 min (bands at 5 k-points) on 16 vCPUs (AMD EPYC).", "Our DFT code, HSE06 single point (8 atoms, 100 k-points): 56 s on 16 vCPUs (AMD EPYC).", "Our DFT code, r²SCAN single point with band energies (8 atoms, 128 k-points, bands at 4 k-points): 15 s on 4 vCPUs (AMD EPYC).", "Our DFT code, r²SCAN DFPT permittivity and Born charges with their ground state (8 atoms, 60 k-points): 2.8 min on 16 vCPUs (AMD EPYC).", "Our DFT code, r²SCAN DFPT Γ-point phonons with their ground state (8 atoms, 60 k-points): 13 min on 16 vCPUs (AMD EPYC).", "pydefect, finite-size charge corrections, 8 runs: 2 to 3 s each on 4 vCPUs, summing to 18 s.", "Its runs, timed or not, include those on the perfect crystal, and any on an element, but not those behind its hull of competing phases."]}}